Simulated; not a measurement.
{"formula": "Bi2O(SO4)2", "space_group": "P-1", "property": "vacancy", "of": {"defect": "O vacancy", "site": ["O", "2i", 0.1068, 0.8897, 0.0689], "charge": 0}, "method": {"name": "r²SCAN supercell, relaxed in a fixed cell", "program": "dft", "known_error": "In 25 pure metals the vacancy's energy was 0.3 eV from the measured one on average and up to 1.1 eV off, and O's in twelve oxides 0.8 eV and up to 1.9; no alloy or metallic compound was checked, and of magnetic compounds only two oxides, whose O vacancies were 0.3 and 0.9 eV too high."}, "notes": ["It is in a supercell of 156 atoms that repeats every 13.1 Å.", "In the compound the chemical potential of O is at most its element's, and wherever it is lower, the vacancy costs less by as much.", "Only the neutral defect was calculated, though in a crystal with a gap a charged one may cost less.", "An element's sites are numbered in the order in which the structure lists them.", "The values leave out spin–orbit coupling.", "The remaining notes are on the crystal's structure and ground state.", "With spin–orbit coupling a gap in r²SCAN is usually too narrow, so it needn't be nearer the real one than the gap without."], "caution": "The crystal's structure or ground state is in some doubt; see the notes after the results.", "structure": {"cell": {"a": 6.752, "b": 11.268, "c": 14.283, "alpha": 79.68, "beta": 88.19, "gamma": 89.53}, "sites": [["Bi", "2i", 0.1561, 0.0062, 0.3629], ["Bi", "2i", 0.1679, 0.4571, 0.8447], ["Bi", "2i", 0.2242, 0.1359, 0.8696], ["Bi", "2i", 0.2493, 0.3676, 0.6217], ["Bi", "2i", 0.321, 0.2688, 0.0888], ["Bi", "2i", 0.3195, 0.7034, 0.6257], ["S", "2i", 0.1844, 0.8133, 0.8141], ["S", "2i", 0.2005, 0.314, 0.3298], ["S", "2i", 0.2562, 0.6675, 0.401], ["S", "2i", 0.263, 0.9462, 0.1152], ["S", "2i", 0.3176, 0.5728, 0.0793], ["S", "2i", 0.3354, 0.0822, 0.5839], ["O", "2i", 0.0215, 0.7765, 0.8841], ["O", "2i", 0.0411, 0.2915, 0.404], ["O", "2i", 0.0951, 0.5971, 0.3708], ["O", "2i", 0.1068, 0.8897, 0.0689], ["O", "2i", 0.1071, 0.8706, 0.7199], ["O", "2i", 0.1293, 0.3758, 0.2386], ["O", "2i", 0.1633, 0.6255, 0.1334], ["O", "2i", 0.1832, 0.7876, 0.4147], ["O", "2i", 0.1959, 0.0097, 0.5352], ["O", "2i", 0.1947, 0.3043, 0.7694], ["O", "2i", 0.1811, 0.9776, 0.206], ["O", "2i", 0.2153, 0.1269, 0.6594], ["O", "2i", 0.2266, 0.4677, 0.042], ["O", "2i", 0.2326, 0.2783, 0.9486], ["O", "2i", 0.2533, 0.5237, 0.6871], ["O", "2i", 0.2906, 0.1943, 0.3148], ["O", "2i", 0.2959, 0.703, 0.7941], ["O", "2i", 0.3245, 0.06, 0.0509], ["O", "2i", 0.3233, 0.8918, 0.8497], ["O", "2i", 0.327, 0.6018, 0.4952], ["O", "2i", 0.3646, 0.3808, 0.3634], ["O", "2i", 0.3842, 0.6607, 0.9955], ["O", "2i", 0.4159, 0.1832, 0.5157], ["O", "2i", 0.4225, 0.6781, 0.3308], ["O", "2i", 0.4301, 0.8624, 0.135], ["O", "2i", 0.4826, 0.5243, 0.1399], ["O", "2i", 0.4943, 1.0007, 0.6275]], "relaxed_in": "r²SCAN", "starting_structure": "a measured one from the Crystallography Open Database"}, "values": {"formation_energy_with_its_atom_put_in_its_element_eV": 2.49, "the_same_with_no_atom_moved_eV": 2.91, "element_as": "O₂ molecules", "change_of_net_moment_muB": 0.0}, "ground_state": {"method": "r²SCAN", "program": "dft", "energy_above_hull_meV_per_atom": 0, "magnetic_order": "none"}, "notes_on_the_results": {"notes": ["Of the sites that DFT relaxed, the cheapest is O4.", "Relaxing moves the nearest atom, S, by 0.05 Å inwards. The only distance that shortens by 0.4 Å or more, to under 3.6 Å, is O–O, from 3.67 to 3.20 Å.", "The crystal's gap in r²SCAN is 4.37 eV, and the vacancy leaves 2.0 electrons in it, about 0.4 eV above the valence band.", "A learned potential (PET-OMat) gave DFT its first guesses, and found no other low minimum by pushing the atoms around this vacancy. From the undistorted crystal, DFT reached the same energy. Also relaxed: O6, 0.02 eV higher (its largest move is O's 0.23 Å and its highest filled level lies about 0.5 eV above the valence band); O23, 0.03 eV higher (its largest move is S's 0.20 Å and its highest filled level lies about 0.3 eV above the valence band); O7, 0.06 eV higher (its largest move is O's 0.17 Å and its highest filled level lies about 0.5 eV above the valence band); O25, 0.07 eV higher; O19, 0.08 eV higher; O3, 0.17 eV higher; O24, 0.19 eV higher; O22, 0.20 eV higher; O1, 0.29 eV higher; O26, 0.29 eV higher; O2, 0.30 eV higher; O21, 0.31 eV higher; and 11 more. Further sites were relaxed only with that potential, which puts O15 higher, though it can misrank them, but can't rule out O17 and O9.", "The remaining notes are on the crystal's structure and ground state.", "The ground state's band edges weren't searched for again with spin–orbit coupling, so its gap with that may be too wide.", "Without spin–orbit coupling, a wide gap in r²SCAN of an oxide of Bi is typically within about 10% of the measured edge of absorption."]}, "run_times": {"this_property": ["Choice of a supercell: 2 s on 16 vCPUs (AMD EPYC).", "The learned potential PET-OMat, relaxations of a supercell with a vacancy (155 atoms, 27 defect positions): 23 min on 16 vCPUs (AMD EPYC).", "r²SCAN relaxation in a fixed cell, 38 runs (4 k-points): from 81 s (155 atoms, 8 steps) to 4.3 min (155 atoms, 20 steps) on 16 vCPUs (AMD EPYC), summing to 79 min.", "r²SCAN single point, 105 runs: from 20 s (78 atoms, 16 k-points) to 1.8 min (155 atoms, 4 k-points, spin-polarised) on 16 vCPUs, summing to 2.0 h.", "Together these used 60 vCPU-hours.", "Its runs, timed or not, include those on the perfect crystal, but not any shared ones behind its element's energy."]}}